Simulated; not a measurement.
{"formula": "NbSe2", "space_group": "P-6m2", "property": "magnetic moments under pressure", "method": {"name": "r²SCAN+rVV10, from cells of slightly less and more volume with the shape and atoms relaxed, at 0 K", "program": "dft", "known_error": "In our tests of r²SCAN on three strongly magnetic metals, the net moment's fall with pressure was within 12% of the measured one in two of them, but three times too small in YFe₂, and in 29 crystals whose d ln m/d ln V was 1 or more, another meta-GGA found no magnetic order in half, and typically differed by a factor of two in the rest."}, "notes": ["Its molecules, chains or layers are only weakly bound to one another, so the modulus, and any slope per GPa, is rough.", "The remaining notes are on the crystal's structure and ground state.", "r²SCAN+rVV10 can give a metal moments that are too large, or that the real one lacks, and can choose the wrong order."], "caution": "The crystal's structure or ground state is in some doubt; see the notes after the results.", "values": {"log_moment_slope_with_log_volume": 0.83, "hydrostatic_bulk_modulus_GPa": 34.7}, "measured": ["Measured on NbSe2 (P63/mmc): bulk modulus 41 GPa."], "structure": {"cell": {"a": 3.474, "c": 25.723}, "sites": [["Nb", "1a", 0, 0, 0], ["Nb", "1d", "1/3", "2/3", 0.5], ["Nb", "2g", 0, 0, 0.2488], ["Se", "2g", 0, 0, 0.4351], ["Se", "2h", "1/3", "2/3", 0.0648], ["Se", "2i", "2/3", "1/3", 0.1842], ["Se", "2i", "2/3", "1/3", 0.3138]], "relaxed_in": "r²SCAN+rVV10", "starting_structure": "a measured one from the Crystallography Open Database"}, "ground_state": {"method": "r²SCAN+rVV10", "program": "dft", "energy_above_hull_meV_per_atom": 0, "magnetic_order": "ferromagnetic", "kind_of_order_is_decided_in_this_method": false}, "notes_on_the_results": {"notes": ["With 2% less and more volume (steps of 0.02 in ln V), and the shape and atoms relaxed, in the same magnetic order, the pressure changes by +0.78 and −0.61 GPa, which is a bulk modulus of 34.7 GPa. Each 1% of volume changes a by 0.13% and c by 0.74%.", "The integral of the spin density's size, which is 0.32 μB per atom, changes by −1.75% when squeezed and by +1.56% when stretched, so d ln m/d ln V is 0.83. The net moment changes by −0.012 and +0.011 μB per formula unit.", "The remaining notes are on the crystal's structure and ground state.", "The magnetic order is undecided, since the lowest states are too close to rank with confidence."]}, "run_times": {"this_property": ["r²SCAN+rVV10 relaxation in a fixed cell, 5 runs (12 atoms, 392 k-points, spin-polarised): from 33 s (1 step) to 68 s (4 steps) on 16 vCPUs, summing to 4.3 min."]}}